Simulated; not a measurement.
{"formula": "LaNiPd2Ga4", "space_group": "R-3m", "property": "relaxed structure and formation energy", "method": {"name": "r²SCAN", "program": "dft", "known_error": "On alloys and other crystals with few anions or none in our tests, it missed measured formation enthalpies by 0.05 eV per atom and volumes by 1.5% on average. Its competing phases and elements may have used any of our builds. Put on one zero, their energies agreed within 0.13 meV per atom in nine of ten, but about one magnetic run in fifty ended in another state."}, "notes": ["A learned potential took the relaxation's first steps, and DFT finished it. No distortion of lower symmetry was looked for, except any that an order of spins or orbitals brings, so the crystal may be unstable against one.", "The hull is built from a list of measured and predicted phases of these elements, in the same method. Most of those were relaxed by a learned potential and then loosely by DFT, which in a few left the potential's cell as it was.", "In our tests the cohesive energies of 22 transition metals missed by 0.4 eV per atom on average, and a compound carries its elements' errors in proportion.", "The states at the Fermi level are averaged over about 0.1 eV.", "A label such as Ga1 counts that element's sites, in the structure's order.", "Our list of phases has no other structure of this formula, so none was compared."], "values": {"formation_energy_eV_per_atom": -0.625, "energy_above_hull_meV_per_atom": 94, "cohesive_energy_eV_per_atom": 4.14, "band_gap_eV": 0.0, "states_at_fermi_level_per_eV_per_atom": 0.47, "unenhanced_sommerfeld_coefficient_mJ_per_K2_per_mol_of_atoms": 1.11, "density_g_per_cm3": 8.23, "volume_Å3_per_atom": 17.39, "magnetic_order": "none", "dimensions_of_bonding": 3, "is_polar": false, "nearest_neighbours_Å": {"Ni–Ga": 2.51, "Pd–Ga": 2.55, "La–Ga": 3.14}, "neighbours": {"La": "6 Ga at 3.14 Å and 6 Pd at 3.64 Å", "Ni": "8 Ga (2 at 2.51 and 6 at 2.58 Å) [cube]", "Pd": "7 Ga (3 at 2.55, 1 at 2.62 and 3 at 2.63 Å), 3 Ni at 3.03 Å and 3 La at 3.64 Å", "Ga1": "3 Ni at 2.58 Å, 4 Pd (1 at 2.62 and 3 at 2.63 Å) and 6 Ga (3 at 2.95 and 3 at 2.97 Å)", "Ga2": "1 Ni at 2.51 Å, 3 Pd at 2.55 Å, 3 Ga at 2.97 Å and 3 La at 3.14 Å"}, "lowest_mixture_of_other_formulas": [{"formula": "La2Pd3Ga5", "space_group": "Ibam", "share_of_atoms": 0.556, "formation_energy_eV_per_atom": -0.854, "structure_is_from": "Alexandria"}, {"formula": "Ni2Ga3", "space_group": "P-3m1", "share_of_atoms": 0.208, "formation_energy_eV_per_atom": -0.426, "structure_is_from": "the Materials Project"}, {"formula": "LaPd6Ga4", "space_group": "P-6m2", "share_of_atoms": 0.153, "formation_energy_eV_per_atom": -0.795, "structure_is_from": "Alexandria"}, {"formula": "NiGa", "space_group": "P6/mmm", "share_of_atoms": 0.083, "formation_energy_eV_per_atom": -0.402, "structure_is_by_analogy": true}], "energy_above_that_mixture_meV_per_atom": 94}, "structure": {"cell": {"a": 4.233, "c": 26.897}, "sites": [["La", "3a", 0, 0, 0], ["Ni", "3b", 0, 0, 0.5], ["Pd", "6c", 0, 0, 0.2332], ["Ga", "6c", 0, 0, 0.1359], ["Ga", "6c", 0, 0, 0.4066]], "relaxed_in": "r²SCAN", "before_relaxation": {"source": "a calculated one from the Alexandria database", "space_group": "R-3m", "cell": {"a": 4.285, "c": 26.875}, "sites": [["La", "3a", 0, 0, 0], ["Ni", "3b", 0, 0, 0.5], ["Pd", "6c", 0, 0, 0.2337], ["Ga", "6c", 0, 0, 0.1351], ["Ga", "6c", 0, 0, 0.4047]]}}, "notes_on_the_results": {"notes": ["The formation energy is relative to double hcp La, ferromagnetic fcc Ni, fcc Pd (ferromagnetic in r²SCAN, unlike the real metal; the moments lower that metal by about 10 meV per Pd atom) and α-Ga.", "The NiGa in the mixture lies 41 meV per atom below a measured form, which is in space group Pm-3m (COD 1523760).", "No lower state came from starting with parallel or opposed spins."]}, "run_times": {"relaxation_and_ground_state": ["The learned potential PET-OMat, first guess at the structure, which DFT may not use (8 atoms): 10 s on 4 vCPUs (AMD EPYC).", "r²SCAN single point, 7 runs (8 atoms): from 10 s (338 k-points, light settings) to 20 s (722 k-points) on 4 vCPUs (Intel Xeon), summing to 1.7 min.", "r²SCAN single point, 3 runs (16 atoms, spin-polarised, light settings): from 11 s (169 k-points) to 56 s (196 k-points) on 16 vCPUs, summing to 2.0 min.", "r²SCAN relaxation, 2 runs (8 atoms): 7 s (338 k-points, 5 steps) and 15 s (722 k-points, 4 steps) on 16 vCPUs.", "r²SCAN single point with band energies (8 atoms, 392 k-points, bands at 180 k-points): 14 s on 16 vCPUs (Intel Xeon).", "Together these used 49 vCPU-minutes."]}}